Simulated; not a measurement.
{"fragment": "Rh", "formula": "Rh", "covered_by": "Zn*, 12 in the cell, or 11.9 a nm²", "face": "Rh(111)", "about": "Part of a network of reactions for the thermal atomic layer deposition of Rh on itself. The slab was cut from the crystal at rev-vdW-DF2's lattice (a = 3.811 Å), and is 6.6 Å thick, with its lowest 50% of atoms held. In rev-vdW-DF2's tests of this slab with Cl, CO and an adatom, a finer k-mesh than the energies' moved an energy of adsorption by up to 0.01 eV (0.6%), a wider cell (where the site was the same) by 0.04 eV (2.1%), and more held layers by 0.06 eV (3.0%), where the percentages are of those energies' mean size. The clean slab has no moment in rev-vdW-DF2, but r²SCAN+rVV10 has a magnetic state that is 3 meV an atom lower, which isn't used.", "method": "Plane-wave PAW DFT in our DFT code. rev-vdW-DF2 made the structures and vibrations, from starts that learned potentials proposed, and r²SCAN+rVV10, optB88-vdW and RPBE are single points on those structures. optB88-vdW is close kin to rev-vdW-DF2, so their agreement shows little. RPBE has no dispersion, so it binds large fragments too weakly, to the slab and to each other. A star marks what is adsorbed. Energies are electronic, with no zero-point energy unless they say so. PET-MAD ran with D3 dispersion. The slab is Rh64, with its lowest 32 atoms held, in a cell of 1.01 nm² by 22.5 Å, with a dipole correction. Its k-mesh is 2×2 shifted for structures and 3×3 shifted for energies, which are extrapolated from a Gaussian smearing of 0.2 eV. Each energy had a search for lower electronic states. rev-vdW-DF2's also tested for a magnet, and the other methods have spin only where it found one. In a bond or a structure the slab's atoms are marked (s) and the layer's (l), and z is from the slab's highest atom under the layer alone. Atoms count as bonded within 1.22 times the sum of their covalent radii plus 0.1 Å, and hollows of different stacking aren't told apart. Wavenumbers are with the slab held still, so by the reduced mass the stretch of a bond to one of its atoms is too low, by up to about half where that atom is much the lighter. The layer is held still too, so the stretch of a heavy atom's bond to one of its light atoms can be several times too low. The layer serves as the surface. Its atoms stay near their places in the lowest arrangement found in which all touch the slab, and none of the slab's moves by over about 1.8 Å. Each energy is taken against that layer alone. Whatever the equation names is added to the whole layer. Whether such a layer would form, or last at a process's temperature, isn't tested here.", "the_layer_alone_in_rev-vdW-DF2": {"copies_by_their_bonds": {"Zn to 3 Rh": 12}, "contacts_of_bonding_length_between_copies": {"Zn–Zn": 29}}, "known_errors": ["Against 9 binding energies of H, O and small molecules on Ru, Rh and Ir, derived from measurements, the mean absolute error was 0.33 eV (29% of the mean size) in rev-vdW-DF2, 0.49 (43%) in r²SCAN+rVV10, 0.33 (29%) in optB88-vdW and 0.29 (25%) in RPBE. In rev-vdW-DF2, all of them were too strong. RPBE's error is mostly that of NH₃ and two alkanes, which it binds too weakly or not at all. In rev-vdW-DF2, 7 differences between them of over 0.2 eV (0.61 on average) were 25% off, and 100% had the right sign. So rev-vdW-DF2 missed our pass mark (0.2 eV and 25%, with differences under 50% off and 85% right in sign). Trends between faces are barely tested. No measured case had a halogen, a precursor or a large ligand, or was on Mo or a compound.", "That check is of clean faces. Among spectators only two values were checked, water's binding among O on Ru and CO's barrier to burning among O on Rh (with 0.44 of a layer, against the measured 0.5), and the mean absolute error was 0.18 eV (20% of the mean size) in rev-vdW-DF2, 0.33 (37%) in r²SCAN+rVV10, 0.18 (21%) in optB88-vdW and 0.27 (30%) in RPBE. These are too few for a pass.", "A lower arrangement may exist. A fragment that is no step's reactant has seldom had such a start.", "Of 161 random states and tops on covered faces, a search twice as long from another seed found one lower by over 0.1 eV for 29 (18%), by 1.12 eV at most, and only a higher one for 25. It found one for 1 of the 2 that had none.", "In 14 random cases with no spin in the narrower cells, VASP's r²SCAN+rVV10 gave the saddles' heights over their two ends within 0.008 eV of this program's on average (1.0% of their mean size), and 0.04 eV at worst."], "search": "The learned potential PET-MAD relaxed 32 starts. Another learned potential relaxed the lowest again, with more starts. DFT relaxed 2 of the proposed structures.", "reaction": "Rh(solid) → Rh*", "its_energy_eV": {"covered": {"rev-vdW-DF2": 0.23, "r²SCAN+rVV10": 0.16, "optB88-vdW": 0.2, "RPBE": 0.15, "range": "0.08 eV, 43% of their mean size (0.07 eV without RPBE)", "signs": "agree"}, "clean": {"rev-vdW-DF2": 1.55, "r²SCAN+rVV10": 1.62, "optB88-vdW": 1.47, "RPBE": 1.36}}, "rise_from_the_clean_face_eV": {"rev-vdW-DF2": -1.31, "r²SCAN+rVV10": -1.45, "optB88-vdW": -1.28, "RPBE": -1.21, "range": "0.24 eV, 18% of their mean size (0.17 eV without RPBE)", "signs": "agree"}, "in_rev-vdW-DF2": {"bonded": "Rh to 3 Rh and 4 Zn", "bonded_on_the_clean_face": "Rh to 3 Rh", "bonds_to_the_slab_Å": {"Rh1–Zn(l)": [2.55, 2.55, 2.58, 2.59], "Rh1–Rh(s)": [2.65, 2.66, 2.73]}, "bader_charge_e": -0.32, "work_function_eV": {"the_layer_alone": 4.59, "with_it": 4.65}, "wavenumbers_cm-1": "111 146 152", "structure_Å": "Rh1 0.00 0.00 2.16; Rh(s) -1.34 -0.65 -0.04; Rh(s) 1.32 -0.65 -0.04; Rh(s) -0.01 1.67 0.00; Zn(l) -2.58 0.22 2.12; Zn(l) -1.34 -2.17 2.15; Zn(l) 2.58 0.21 2.12; Zn(l) 1.34 -2.17 2.15"}, "run_times": ["a search for a fragment's layers with the learned potential PET-MAD (84 atoms): 1,088 s on 16 vCPUs (AMD EPYC).", "anneals by molecular dynamics, and relaxations with a learned potential, and not DFT (76 atoms): 107 s on one shared H100.", "relaxations with a learned potential, and not DFT, 2 runs (76 to 77 atoms): 2 to 6 s each on one shared H100.", "rev-vdW-DF2 relaxation of a slab in our DFT code, 6 runs (76 to 77 atoms): 39 to 121 s each on 16 vCPUs (AMD EPYC).", "rev-vdW-DF2 single point on a slab in our DFT code, with a search for lower electronic states, 3 runs (76 to 77 atoms): 20 to 823 s each on 16 vCPUs (AMD EPYC, Intel Xeon).", "a search for a fragment's poses with the learned potential PET-MAD (77 atoms): 84 s on 16 vCPUs (Intel Xeon).", "r²SCAN+rVV10 single point on a slab in our DFT code, with a search for lower electronic states, 2 runs (76 to 77 atoms): 129 to 156 s each on 16 vCPUs (AMD EPYC).", "optB88-vdW single point on a slab in our DFT code, with a search for lower electronic states, 2 runs (76 to 77 atoms): 61 to 63 s each on 16 vCPUs (AMD EPYC).", "RPBE single point on a slab in our DFT code, with a search for lower electronic states, 2 runs (76 to 77 atoms): 34 to 56 s each on 16 vCPUs (AMD EPYC, Intel Xeon).", "rev-vdW-DF2 force constants of an adsorbate by finite differences in our DFT code (77 atoms): 109 s on 16 vCPUs (Intel Xeon)."]}